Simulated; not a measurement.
{"formula": "Ca2MnNbO6", "space_group": "P2_1/m", "property": "magnetic ground state among collinear orders", "method": {"name": "r²SCAN+U (U = 1.7 eV on Mn)", "program": "dft", "known_error": "On oxides and halides with a U in our tests, it told rightly whether a magnet has a net moment or is an antiferromagnet in 158 of 184, missed measured ordered moments by 0.3 μB on average, and gave an order to 10 of 11 that really have none. Its competing phases and elements may have used any of our builds. Put on one zero, their energies agreed within 0.13 meV per atom in nine of ten, but about one magnetic run in fifty ended in another state."}, "notes": ["The moments are spins alone, and a site's is that within a sphere whose radius is about 0.4 of its atom's shortest bond.", "A label such as O3 counts that element's sites, in the structure's order.", "In our tests on oxides, the gap in r²SCAN with a U missed measured ones by 0.5 eV on average, and was about as often too wide as too narrow."], "caution": "Some of these results are doubtful; see the notes after them.", "values": {"magnetic_order": "antiferromagnetic", "kind_of_order_is_decided_in_this_method": true, "net_moment_μB_per_formula_unit": 0.0, "site_moments_μB": {"Mn": [3.38, -3.38], "O3": [0.03, -0.03]}, "list_of_orders": [{"order": "the ground state's order (spins opposed in none of the Mn–Mn pairs at 3.81 Å, none at 5.45 Å and all at 5.68 Å)", "energy_meV_per_magnetic_atom": -3.2}, {"order": "spins opposed in none of the Mn–Mn pairs at 3.81 Å, all at 5.45 Å and none at 5.68 Å", "energy_meV_per_magnetic_atom": -1.7}, {"order": "spins opposed in none of the Mn–Mn pairs at 3.81 Å, all at 5.45 Å and all at 5.68 Å", "energy_meV_per_magnetic_atom": -1.2}, {"order": "parallel spins", "energy_meV_per_magnetic_atom": 0}, {"order": "spins opposed in all of the Mn–Mn pairs at 3.81 Å, none at 5.45 Å and all at 5.68 Å", "energy_meV_per_magnetic_atom": 10.0}]}, "structure": {"cell": {"a": 5.452, "b": 7.629, "c": 5.677, "beta": 93.92}, "sites": [["Ca", "2e", 0.0063, 0.25, 0.4319], ["Ca", "2e", 0.4829, 0.25, 0.9514], ["Mn", "2a", 0, 0, 0], ["Nb", "2d", 0.5, 0, 0.5], ["O", "2e", 0.5985, 0.25, 0.5295], ["O", "2e", 0.908, 0.25, 0.0244], ["O", "4f", 0.2188, 0.0477, 0.6853], ["O", "4f", 0.2959, 0.0479, 0.2015]], "relaxed_in": "r²SCAN+U (U = 1.7 eV on Mn)", "starting_structure": "a calculated one from the Open Quantum Materials Database"}, "ground_state": {"method": "r²SCAN+U", "program": "dft", "energy_above_hull_meV_per_atom": 14}, "notes_on_the_results": {"notes": ["By their coarse meshes of k-points, the list's energies can be several meV off.", "Spins are parallel out to 5.45 Å, and opposed in all of the Mn–Mn pairs at 5.68 Å and in none at 6.65 Å. The spins form alternating (001) layers, 5.7 Å apart. The pairs that O bridges at over 140° are Mn–O–Mn at 3.81 Å (149°), all parallel.", "This is the lowest state found from 12 collinear starts. The list's distances and energies, per Mn, are from rougher runs with fewer k-points, on the structure relaxed from parallel spins. With the full k-points, and relaxed only where that promised a gain, this state lies 3.2 meV per Mn below parallel spins. Relaxing this order promised next to no gain, so its structure is the one to which the parallel start relaxed. The list leaves out further states, from +4.5 up.", "The electrons with a U may settle in several states, and this is the lowest that a search found in this cell."]}}